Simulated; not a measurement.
{"formula": "MgSiO3", "space_group": "Pnma", "property": "dielectric response", "method": {"name": "r²SCAN perturbation theory, at 0 K", "program": "dft", "known_error": "In our tests against measurements, in r²SCAN, electronic permittivities of main-group and closed-shell compounds were typically 4% too high (65 crystals), and static ones under 20 were 4% off (85, mostly measured at room temperature)."}, "notes": ["The indices and the reflectance, at normal incidence, hold well below the gap and above the vibrations, and the polarisability is by Clausius and Mossotti's relation. A single permittivity is a mean over directions, and the single index and the reflectance follow from the mean electronic permittivity. The principal indices are listed lowest first, and the birefringence is their spread.", "Tensors have x along a and y in the plane of a and b, and a Born tensor is that of the atom at its site's listed position, with a row for each direction of the field. An element's sites are numbered in the structure's order.", "The listed frequencies are harmonic, at Γ and transverse, with each degenerate set given once. Stability away from Γ wasn't calculated.", "The remaining notes are on the crystal's structure and ground state.", "The measured crystal that matches it was made under high pressure, and may be only metastable at normal pressure.", "A real form can lie above another if it is made at high pressure or temperature. DFT can also misrank two forms, as r²SCAN puts rutile above anatase, and hcp Co above bcc.", "The gap in r²SCAN is typically 20 to 30% too narrow, by our tests."], "values": {"static_permittivity": 16.4, "electronic_permittivity": 3.18, "ionic_permittivity": 13.2, "refractive_index": 1.78, "principal_refractive_indices": [1.782, 1.783, 1.787], "birefringence": 0.005, "reflectance_below_the_gap": 0.079, "electronic_polarisability_Å3_per_formula_unit": 4.09, "static_permittivity_tensor": [[12.8, 0, 0], [0, 23.7, 0], [0, 0, 12.7]], "electronic_permittivity_tensor": [[3.18, 0, 0], [0, 3.19, 0], [0, 0, 3.18]], "born_charges_e": [{"site": "Mg", "mean": 2.16, "tensor": [[2.13, 0, 0.07], [0, 2.21, 0], [0.01, 0, 2.14]]}, {"site": "Si", "mean": 3.96, "tensor": [[3.98, 0.03, -0.16], [-0.09, 3.95, -0.22], [0.15, 0.25, 3.94]]}, {"site": "O1", "mean": -2.03, "tensor": [[-1.6, 0, -0.05], [0, -2.74, 0], [0, 0, -1.74]]}, {"site": "O2", "mean": -2.04, "tensor": [[-2.25, 0.04, 0.52], [0, -1.71, -0.01], [0.51, -0.03, -2.17]]}], "infrared_active_frequencies_cm-1": [180, 247, 264, 302, 321, 347, 388, 427, 440, 442, 472, 478, 489, 502, 534, 566, 598, 601, 683, 706, 716, 736, 763, 784, 785], "permittivity_that_each_adds": [4.34, 0.35, 0.12, 0.51, 1.2, 0.73, 0.05, 0.51, 0.36, 1.51, 0.1, 0.22, 1.36, 1.09, 0.06, 0.0, 0.23, 0.16, 0.05, 0.01, 0.0, 0.09, 0.1, 0.0, 0.08], "other_optical_frequencies_cm-1": [188, 247, 249, 270, 282, 286, 300, 339, 341, 371, 371, 382, 388, 392, 436, 443, 488, 502, 509, 510, 523, 542, 609, 624, 630, 656, 662, 663, 748, 799, 838, 862], "highest_polar_longitudinal_frequency_cm-1": 945}, "measured": ["Measured on MgSiO3 (Pbca): electronic permittivity 2.66 (along c, 60 K, polarised infrared reflectance).", "Measured on MgSiO3 (Pbca): electronic permittivity 2.76 (along a, 60 K, polarised infrared reflectance).", "Measured on MgSiO3 (R-3): highest zone-centre phonon 802 cm⁻¹ (powder, 293 K, Raman spectroscopy).", "Measured: refractive index 1.722 (orthorhombic perovskite, single crystal, at 589 nm, least principal value).", "Measured: refractive index 1.724 (orthorhombic perovskite, single crystal, at 589 nm, middle principal value).", "Measured on MgSiO3 (enstatite, Pbca): size of the birefringence 0.009 (single crystal, at 589 nm, natural gem mineral).", "Measured on MgSiO3 (enstatite, Pbca): size of the birefringence 0.009 (single crystal, at 589 nm, natural mineral, gamma minus alpha).", "Measured on Mg2Si2O6 (enstatite (orthorhombic), Pbca): size of the birefringence 0.009.", "Measured on MgSiO3 (phase not stated): static permittivity 6 (ceramic, at 1 MHz).", "Measured on MgSiO3 (enstatite, Pbca): static permittivity 8.23."], "structure": {"cell": {"a": 4.933, "b": 6.899, "c": 4.774}, "sites": [["Mg", "4c", 0.0576, 0.25, 0.4849], ["Si", "4a", 0, 0, 0], ["O", "4c", 0.466, 0.25, 0.6034], ["O", "8d", 0.2015, 0.5534, 0.6965]], "relaxed_in": "r²SCAN", "starting_structure": "a measured one from the Crystallography Open Database"}, "ground_state": {"method": "r²SCAN", "program": "dft", "energy_above_hull_meV_per_atom": 201, "magnetic_order": "none"}, "notes_on_the_results": {"notes": ["Of the 13.2 that the ions add to the mean permittivity, 4.34 comes from the vibration at 180 cm⁻¹ (kinetic energy 60% O and 34% Mg), 1.51 from that at 442 cm⁻¹ (75% Si and 21% O) and 1.36 from that at 489 cm⁻¹ (52% Si and 47% O). The polar vibrations' mean frequency, weighted by what each adds and taken over inverse squares, is 264 cm⁻¹.", "The lowest optical vibration's kinetic energy is 60% O and 34% Mg, and the highest one's 100% O.", "The structure's symmetry forbids piezoelectricity.", "The remaining notes are on the crystal's structure and ground state.", "The crystal lies 201 meV per atom above another structure of this formula, a measured one (COD 1548551) in space group P2_1/c."]}, "run_times": {"this_property": ["r²SCAN DFPT Γ-point phonons, permittivity and Born charges with their ground state (20 atoms, 72 k-points, further k-points of its own for the field's response): 28 s on 16 vCPUs (AMD EPYC)."]}}